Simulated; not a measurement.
{"material": "amorphous Ti₅₆Ge₃₁Al₇La₆ oxide", "family": "optical oxide films and glasses", "design": {"base": "Ti", "second": "Ge", "second_percent": 31, "third": "Al", "third_percent": 7, "fourth": "La", "fourth_percent": 6}, "nominal_atomic_percent": {"Al": 2.39, "Ge": 10.56, "La": 2.04, "O": 65.93, "Ti": 19.08}, "method": "One cell of this glass, which learned potentials quenched from the melt and DFT then relaxed. One cell's values scatter about the glass's. Springs kept the hot anions from pairing. So fast a quench leaves more disorder than a real glass has, and the composition may really crystallise or unmix. VASP then calculated the cells in r²SCAN+rVV10 at one k-point, without spin. A cell counts as relaxed if no force is over 0.15 eV/Å. A learned potential proposes how the ions follow a strain or a field, and directions in which it slides are pinned. That can leave one cell's modulus a fifth too high. The moduli are Voigt's averages, an upper bound. Neighbours are counted within 1.32 times the cation's usual distance to its three nearest anions, and their means are over the cations. The mean bond length averages each kind of bond's median. The formation energy is from the elements' crystals and molecules, whose runs had their own cutoff and k-meshes, with no correction. The electrons' responses are plain r²SCAN's. The spectrum is of independent electrons on a finer mesh, with the empty bands raised by HSE06's shift. Tauc's line is fitted where α is 30,000 to 200,000 per cm, and no gap is given where it ends well below the cells' lowest transitions. The index is at 633 nm, from ε∞ in a finite field, with that spectrum's dispersion.", "check_against_measurements": {"summary": "Against measurements on dense films and bulk glasses of oxides and oxynitrides, this method's mean error, and its root-mean-square error in a change, were: density 1% low and 5% (45 cases); Young's modulus 18% low and 21% (29 cases); index 1% high and 3% (34 cases); dielectric constant κ 3% low and 37% (76 cases); Tauc gap 13% low and 23% (31 cases, and 1 with no value). Over amorphous materials of all sorts, they were 1% high and 2% for 50 bond lengths, and 1% high and 13% for 53 coordination numbers. No formation energy or thermal conductivity was compared.", "properties": {"density": {"bar": "met", "least_change_taken_as_resolved": "12%"}, "Young's modulus": {"bar": "missed, with an error in a change of 21% (23% among films), against a bar of 11% and 64% for predicting no change", "least_change_taken_as_resolved": "26%"}, "refractive index": {"bar": "missed, with an error in a change of 4.1% among films, against a bar of 3.5% and 19% for predicting no change", "least_change_taken_as_resolved": "7%"}, "dielectric constant κ": {"bar": "missed, with an error in a change of 37% (45% among films), against a bar of 15% and 90% for predicting no change", "least_change_taken_as_resolved": "57%"}, "Tauc gap": {"bar": "missed, with an error in a change of 23%, against a bar of 9% and 39% for predicting no change", "least_change_taken_as_resolved": "26%"}, "mean bond length": {"bar": "missed, with an error in a change of 2.7% among films, against a bar of 2% and 22% for predicting no change", "least_change_taken_as_resolved": "4%"}, "mean coordination number": {"bar": "missed, with an error in a change of 13% (15% among films), against a bar of 10% and 69% for predicting no change", "least_change_taken_as_resolved": "17%"}}}, "atoms_in_the_cell": {"Al": 2, "Ge": 10, "La": 2, "O": 64, "Ti": 19}, "density_g_per_cm3": 3.927, "youngs_modulus_gpa": 72.882, "mean_coordination": 5.121, "mean_bond_length_angstrom": 1.924, "formation_energy_ev_per_atom": -2.832, "static_dielectric_constant": 16.154, "refractive_index": 2.051, "tauc_gap_ev": 4.456, "bulk_modulus_gpa": 41.327, "shear_modulus_gpa": 30.214, "electronic_dielectric_constant": 4.023, "hse06_gap_between_levels_at_gamma_ev": 4.463, "failures": [], "structure_from_the_learned_potential": {"cubic_cell_side_angstrom": 10.84, "positions_angstrom": {"Al": [[6.592, 1.141, 0.683], [2.354, 7.392, 7.896]], "Ge": [[10.709, 5.614, 9.225], [6.527, 3.111, 7.411], [1.833, 10.592, 8.665], [3.382, 7.185, 0.201], [7.166, 0.467, 3.371], [0.593, 3.297, 0.697], [3.131, 8.516, 2.86], [8.586, 7.669, 8.268], [3.717, 1.858, 5.119], [9.086, 1.034, 10.71]], "La": [[6.503, 4.048, 3.56], [0.409, 6.595, 1.674]], "O": [[4.759, 9.687, 9.641], [7.613, 10.57, 0.224], [0.027, 3.819, 2.28], [7.363, 6.235, 4.242], [0.09, 4.888, 10.82], [1.97, 4.663, 4.548], [2.606, 5.735, 0.934], [7.607, 1.853, 6.848], [3.21, 0.858, 8.374], [2.174, 9.936, 2.488], [10.538, 2.223, 10.468], [3.923, 4.562, 7.5], [5.935, 0.991, 2.282], [9.663, 7.026, 9.517], [9.207, 8.495, 4.525], [2.275, 3.055, 0.871], [7.043, 4.333, 6.231], [1.358, 6.197, 8.683], [9.753, 4.366, 8.462], [6.531, 8.075, 5.739], [6.479, 10.45, 7.807], [2.705, 2.719, 6.302], [10.819, 2.028, 4.305], [4.683, 3.289, 4.842], [7.631, 1.945, 4.18], [0.521, 0.754, 1.867], [1.816, 10.694, 10.387], [6.701, 9.921, 4.308], [8.424, 6.412, 7.016], [2.653, 6.512, 6.304], [4.605, 0.433, 5.521], [8.689, 10.75, 2.686], [6.546, 4.114, 8.868], [4.435, 8.871, 7.06], [4.872, 5.83, 10.758], [8.047, 2.165, 0.719], [2.7, 1.543, 3.762], [9.984, 2.744, 6.774], [4.21, 7.975, 1.581], [4.938, 5.717, 5.089], [9.167, 3.925, 4.764], [0.509, 0.681, 7.978], [9.148, 0.191, 5.882], [0.647, 10.247, 4.806], [7.127, 8.104, 9.094], [5.072, 2.161, 7.618], [7.66, 8.211, 2.164], [1.8, 9.046, 7.965], [9.141, 9.191, 7.519], [1.454, 3.129, 8.681], [4.972, 3.88, 1.898], [10.408, 8.714, 1.696], [5.535, 1.412, 10.193], [5.656, 6.467, 7.752], [0.399, 7.836, 6.092], [1.958, 7.352, 3.482], [4.144, 8.814, 4.232], [10.028, 10.383, 0.039], [3.69, 7.318, 9.204], [3.969, 3.686, 9.731], [1.825, 8.152, 0.443], [10.677, 5.923, 3.809], [8.914, 1.164, 8.924], [0.071, 5.23, 6.153]], "Ti": [[5.051, 0.47, 8.822], [5.059, 5.177, 9.051], [10.696, 2.313, 8.427], [5.141, 9.525, 5.488], [1.195, 6.594, 5.083], [3.19, 2.881, 8.152], [1.191, 0.599, 3.505], [9.334, 4.704, 6.581], [9.253, 1.97, 5.232], [8.728, 9.485, 1.398], [0.935, 9.945, 0.918], [8.176, 0.163, 7.544], [3.741, 4.219, 0.709], [7.57, 8.048, 3.999], [3.492, 4.75, 5.679], [10.242, 9.334, 5.719], [6.436, 6.26, 6.053], [0.147, 4.117, 4.08], [5.36, 8.383, 8.546]]}}, "structure_relaxed_by_dft": {"cubic_cell_side_angstrom": 10.815, "positions_angstrom": {"Al": [[6.524, 1.102, 0.669], [2.379, 7.383, 7.867]], "Ge": [[10.722, 5.59, 9.196], [6.509, 3.092, 7.373], [1.798, 10.57, 8.637], [3.375, 7.164, 0.204], [7.134, 0.47, 3.354], [0.586, 3.256, 0.695], [3.146, 8.509, 2.858], [8.597, 7.666, 8.272], [3.701, 1.879, 5.107], [9.021, 1.015, 10.664]], "La": [[6.499, 4.097, 3.566], [0.395, 6.569, 1.667]], "O": [[4.739, 9.669, 9.613], [7.561, 10.516, 0.198], [0.028, 3.806, 2.275], [7.387, 6.249, 4.277], [0.108, 4.862, 10.795], [1.991, 4.651, 4.51], [2.6, 5.712, 0.954], [7.552, 1.82, 6.764], [3.178, 0.864, 8.337], [2.184, 9.93, 2.484], [10.476, 2.207, 10.429], [3.921, 4.557, 7.499], [5.866, 0.896, 2.262], [9.694, 7.022, 9.504], [9.215, 8.504, 4.514], [2.272, 3.004, 0.879], [7.06, 4.335, 6.223], [1.405, 6.16, 8.653], [9.737, 4.353, 8.441], [6.545, 8.079, 5.784], [6.427, 10.388, 7.726], [2.684, 2.76, 6.28], [0.0, 2.032, 4.311], [4.709, 3.284, 4.853], [7.612, 1.976, 4.114], [0.501, 0.762, 1.869], [1.786, 10.681, 10.36], [6.724, 9.946, 4.391], [8.429, 6.408, 7.014], [2.665, 6.496, 6.28], [4.513, 0.415, 5.543], [8.665, 10.73, 2.664], [6.543, 4.061, 8.859], [4.394, 8.796, 7.05], [4.87, 5.824, 10.73], [7.975, 2.14, 0.71], [2.707, 1.586, 3.72], [9.919, 2.734, 6.754], [4.219, 7.968, 1.57], [4.961, 5.714, 5.095], [9.166, 3.927, 4.741], [0.472, 0.672, 7.927], [9.129, 0.194, 5.838], [0.682, 10.234, 4.808], [7.132, 8.095, 9.096], [5.039, 2.154, 7.574], [7.595, 8.219, 2.202], [1.78, 9.024, 7.931], [9.131, 9.191, 7.506], [1.43, 3.111, 8.67], [4.978, 3.846, 1.88], [10.369, 8.697, 1.688], [5.501, 1.411, 10.134], [5.661, 6.444, 7.765], [0.397, 7.808, 6.092], [1.959, 7.354, 3.478], [4.198, 8.771, 4.218], [9.985, 10.351, 0.037], [3.682, 7.323, 9.193], [3.952, 3.67, 9.717], [1.813, 8.13, 0.463], [10.67, 5.911, 3.802], [8.842, 1.159, 8.872], [0.104, 5.2, 6.142]], "Ti": [[5.019, 0.455, 8.769], [5.073, 5.138, 9.049], [10.643, 2.307, 8.402], [5.128, 9.514, 5.516], [1.187, 6.586, 5.06], [3.172, 2.878, 8.14], [1.206, 0.611, 3.494], [9.322, 4.696, 6.561], [9.217, 1.972, 5.19], [8.679, 9.456, 1.383], [0.922, 9.916, 0.923], [8.136, 0.149, 7.48], [3.715, 4.185, 0.721], [7.56, 8.07, 4.034], [3.488, 4.765, 5.68], [10.252, 9.325, 5.723], [6.443, 6.26, 6.067], [0.179, 4.093, 4.072], [5.364, 8.355, 8.532]]}}, "run_times": ["melt and quench on the learned potential PET-MAD-S 1.6 (with VASP's single points, to correct its pressure), 6 runs (97 to 102 atoms): 7,145 to 12,545 s each on 4 vCPUs (AMD EPYC).", "r²SCAN+rVV10 relaxation in VASP, 6 runs (97 to 102 atoms): 611 to 2,698 s each on 16 vCPUs (AMD EPYC, Intel Xeon).", "r²SCAN response to a field in VASP, 4 runs (97 to 102 atoms): 2,455 to 3,629 s each on 16 vCPUs (AMD EPYC).", "r²SCAN+rVV10 force constants in VASP, 4 runs (97 to 102 atoms): 1,290 to 2,768 s each on 16 vCPUs (AMD EPYC, Intel Xeon).", "r²SCAN+rVV10 elastic constants in VASP, 6 runs (97 to 102 atoms): 2,533 to 3,428 s each on 16 vCPUs (AMD EPYC, Intel Xeon).", "HSE06 levels in VASP, 4 runs (97 to 102 atoms): 399 to 564 s each on 16 vCPUs (AMD EPYC).", "r²SCAN optical spectrum in VASP, 4 runs (97 to 102 atoms): 1,094 to 1,670 s each on 16 vCPUs (AMD EPYC)."]}